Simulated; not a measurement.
{"formula": "Ca2Rh3Ga", "space_group": "R-3m", "property": "Bader charges", "method": {"name": "r²SCAN, with Bader's analysis of the density", "program": "our DFT code", "known_error": "In our tests on over 100 crystals, our DFT code's and VASP's mean charges of an element differed by 0.01 e in the median, and by about 0.3 e at most, in perchlorates, where our DFT code's match a calculation with all the electrons."}, "notes": ["A Bader charge is not an oxidation state: in a salt it's usually smaller, and in an alloy it also counts how the atoms share the space.", "Our own script averages the atoms' charges, and gives any maximum of the density on a bond between two like atoms of a non-metal or metalloid to those atoms.", "Electrons between the atoms, as in an electride, count as an atom's unless the density has a maximum there."], "values": {"mean_charges_e": {"Ca": 1.32, "Rh": -0.91, "Ga": 0.1}, "mean_basin_volumes_Å3": {"Ca": 12.8, "Rh": 21.6, "Ga": 15.5}}, "structure": {"cell": {"a": 5.512, "c": 12.097}, "sites": [["Ca", "6c", 0, 0, 0.373], ["Rh", "9d", 0.5, 0, 0.5], ["Ga", "3a", 0, 0, 0]], "relaxed_in": "r²SCAN", "starting_structure": "a calculated one from the Alexandria database"}, "ground_state": {"method": "r²SCAN", "program": "our DFT code", "energy_above_hull_meV_per_atom": 0, "magnetic_order": "none"}, "run_times": {"this_property": ["Our DFT code, r²SCAN single point with Bader charges (6 atoms, 1,024 k-points): 20 s on 4 vCPUs (AMD EPYC)."]}}